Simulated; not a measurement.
{"formula": "LaWBO6", "space_group": "P2_1", "property": "spin–orbit splittings at the band edges", "method": {"name": "r²SCAN with spin–orbit coupling", "program": "dft", "known_error": "In our tests on 11 semiconductors with no atom heavier than tellurium, r²SCAN's split-off energies were typically 5% under the measured ones (in Carrier and Wei, arXiv:cond-mat/0403409), while its gaps are usually too narrow, and its spin splittings have had only one test against measurement (Sakano et al., arXiv:1205.3005)."}, "notes": ["The bands, and so the gap, were made self-consistent with spin–orbit coupling, with no atom moved.", "Coordinates of k are in the reciprocal axes of the conventional cell.", "The remaining notes are on the crystal's structure and ground state.", "In a wide-gap oxide of Ti, V, Nb, Ta, Mo or W, the gap in r²SCAN is typically 0 to 15% below the measured edge of absorption, by our tests."], "values": {"r²SCAN_gap_without_the_coupling_eV": 4.42, "r²SCAN_gap_with_the_coupling_eV": 4.35, "valence_top_at": "zone-boundary point k = (0.5, 0.5, −0.5)", "conduction_bottom_at": "near k = (0.08, 0, 0.17)", "valence_spin_splitting_meV": 0, "valence_spin_splitting_coefficient_α_eV_Å": 0.09, "conduction_spin_splitting_meV": 19}, "structure": {"cell": {"a": 6.033, "b": 4.103, "c": 9.465, "beta": 99.82}, "sites": [["La", "2a", 0.1425, 0, 0.1981], ["W", "2a", 0.2878, 0.9366, 0.6449], ["B", "2a", 0.3838, 0.4169, 0.0015], ["O", "2a", 0.0596, 0.0123, 0.7455], ["O", "2a", 0.1756, 0.5175, 0.0043], ["O", "2a", 0.2322, 0.0145, 0.4586], ["O", "2a", 0.2812, 0.5054, 0.6591], ["O", "2a", 0.4273, 0.5183, 0.2691], ["O", "2a", 0.436, 0.0917, 0.0331]], "relaxed_in": "r²SCAN", "starting_structure": "a calculated one from the Materials Project"}, "ground_state": {"method": "r²SCAN", "program": "dft", "energy_above_hull_meV_per_atom": 3, "magnetic_order": "none"}, "notes_on_the_results": {"notes": ["Without the coupling, neither edge is a threefold level that lies clear of the other bands, so no split-off energy is given.", "Spins at the valence edge: the band's two branches lie within 1 meV of each other. Near the zone-boundary point k = (0.5, 0.5, −0.5) they part by 2αk, with a linear coefficient α of 0.09 eV Å along [0 1 0] and next to nothing across it. The spins keep mostly to one axis, along [0 1 0]. Their component along it makes up 100% of their squared length, with each direction of k weighted by its splitting squared. Rashba's pattern makes up 0% of the spins' squared length, with the same weights.", "Spins at the conduction edge: the band's two branches lie 19 meV apart. The edge lies 0.154 Å⁻¹ from Γ, where time reversal makes them meet, and 13 meV lower than the band there. The mean of the two branches is lower at the edge too, and without the coupling the edge already lies 0.11 Å⁻¹ from Γ. So it has been moved by something besides the splitting, and no linear coefficient describes it. Close to Γ the band's branches part by 2αk, with α of 0.24 eV Å roughly along [3 0 1], 0.16 along [0 1 0], and next to nothing at right angles to both, which doesn't count as the edge's."]}, "run_times": {"this_property": ["r²SCAN+SOC single point with band energies (18 atoms, 48 k-points, with a search for the band edges over many further k-points): 54 s on 16 vCPUs (AMD EPYC)."]}}